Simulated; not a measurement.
{"material": "amorphous Zr₅₆Hf₄₄ oxide", "nominal_atomic_percent": {"Hf": 14.67, "O": 66.67, "Zr": 18.67}, "how_its_cells_were_made": "The learned potential PET-MAD-S 1.6 cooled 6 melts of about 102 atoms (starting temperature 4000 to 4500 K) at 95 to 270 K/ps, with its pressure corrected to DFT's, to 45% of their starting temperature, and then to 300 K in a few ps. VASP, in r²SCAN+rVV10 without spin, then relaxed each glass's atoms and volume at 0 K. Springs kept the hot anions from pairing. So fast a quench leaves more disorder than a real glass has, and the composition may really crystallise or unmix.", "cell": "Number 2 of 6. One cell's values scatter about the glass's.", "atoms_in_the_cell": {"Hf": 15, "O": 68, "Zr": 19}, "structure": {"method": "A learned potential's quench, last relaxed in r²SCAN+rVV10 by our DFT code.", "cubic_cell_side_angstrom": 10.891, "positions_angstrom": {"Hf": [[2.03, 8.48, 2.7], [1.59, 4.97, 0.94], [1.43, 4.02, 7.81], [10.85, 10.11, 10.24], [2.52, 1.75, 10.14], [9.25, 5.07, 7.76], [5.75, 3.29, 6.53], [1.83, 3.75, 3.9], [7.03, 6.45, 6.09], [7.1, 3.36, 3.17], [4.02, 6.24, 7.62], [9.82, 9.08, 2.07], [3.74, 9.07, 5.69], [4.59, 6.24, 4.1], [1.33, 0.75, 2.35]], "O": [[4.01, 0.31, 9.52], [5.13, 10.21, 4.68], [4.12, 4.3, 7.12], [8.62, 4.52, 9.7], [10.6, 6.18, 9.2], [0.11, 5.44, 6.79], [9.59, 10.34, 8.79], [8.92, 10.24, 5.13], [1.47, 3.63, 10.08], [1.91, 6.95, 1.35], [5.92, 4.96, 10.5], [8.99, 3.6, 4.16], [8.51, 2.0, 10.47], [7.32, 0.15, 7.03], [0.19, 0.95, 5.62], [7.61, 5.22, 2.58], [0.93, 9.78, 1.41], [3.87, 8.89, 1.99], [0.31, 2.37, 3.14], [1.01, 8.62, 9.14], [6.01, 4.96, 4.99], [7.77, 9.21, 2.5], [0.61, 5.15, 3.13], [4.85, 7.21, 5.95], [10.43, 4.6, 0.76], [10.18, 8.28, 0.19], [2.67, 7.9, 7.15], [7.22, 8.46, 6.06], [4.46, 7.29, 9.3], [1.46, 3.31, 5.86], [6.98, 9.15, 8.75], [9.19, 7.03, 2.15], [6.42, 7.53, 3.9], [3.35, 5.35, 0.06], [8.13, 1.54, 2.88], [4.57, 9.76, 7.45], [6.04, 6.04, 7.85], [3.1, 7.72, 4.25], [3.23, 4.96, 4.45], [6.72, 2.92, 1.08], [4.27, 2.7, 10.57], [7.75, 6.79, 10.89], [2.01, 10.22, 3.83], [8.85, 6.21, 5.25], [10.4, 10.85, 3.21], [5.68, 0.4, 2.24], [4.99, 6.15, 2.07], [8.35, 6.93, 7.9], [4.3, 1.72, 6.0], [2.72, 1.78, 3.93], [0.53, 1.48, 0.35], [5.04, 3.18, 2.94], [10.53, 8.63, 6.62], [3.0, 0.77, 1.14], [1.51, 0.15, 9.29], [6.3, 0.13, 10.54], [6.13, 2.3, 8.32], [3.23, 9.06, 10.57], [9.27, 10.6, 0.75], [2.36, 2.2, 8.04], [7.62, 4.25, 6.96], [0.13, 8.32, 3.63], [2.19, 5.76, 8.35], [5.81, 8.18, 0.45], [2.16, 10.26, 6.39], [10.45, 3.34, 8.31], [2.62, 3.68, 1.94], [6.45, 2.24, 4.83]], "Zr": [[10.25, 3.01, 10.31], [5.93, 0.09, 8.43], [6.97, 7.19, 1.93], [9.62, 6.37, 0.0], [8.57, 9.49, 7.33], [2.82, 9.6, 8.7], [4.67, 4.02, 1.02], [4.54, 10.41, 0.68], [0.75, 7.23, 7.73], [7.06, 9.53, 4.42], [6.92, 3.38, 9.92], [0.22, 9.84, 5.09], [2.28, 1.44, 6.18], [9.69, 1.64, 4.24], [9.52, 5.52, 3.58], [4.78, 1.37, 3.93], [7.61, 0.78, 1.04], [3.91, 7.29, 0.44], [6.55, 7.32, 9.36]]}}, "density": {"method": "The volume that VASP's r²SCAN+rVV10 gave after the learned potential's quench.", "known_error": "It was 4% from the measured density (root mean square) in 45 oxide glasses and dense films.", "g_per_cm3": 7.07}, "thermal_conductivity": {"method": "Calculated by the harmonic theory of Allen and Feldman, in r²SCAN+rVV10 without spin, by our plane-wave PAW DFT code. That relaxed the cell's atoms again at its volume, to 0.003 eV/Å, and found its force constants by perturbation theory, at 500 eV and Γ. They were interpolated to 4×4×4 wavevectors, with the long-ranged forces of the Born charges. A mode's diffusivity sums its couplings to the others by the heat flux, and we gave that sum's delta function a Gaussian's standard deviation of 1.1 meV, which is four spacings of the lower half of the modes. The modes have Bose–Einstein statistics, and the structure is frozen at every temperature. Anharmonicity, the long free paths of sound waves, any electrons' heat and a film's interfaces are left out.", "known_error": "It usually reads low, and it failed its check on films. For about 55 bulk oxide glasses at room temperature, it gave a median 0.8 of the measured value, and 0.65 to 1.1 for eight in ten. About a quarter of those were measured as diffusivities, which we multiplied by our own heat capacities. For 19 oxide and nitride films the median was 0.8 too, but that range was 0.5 to 1.6, and it predicted the changes between one laboratory's films no better than assuming none. In–Zn and In–Ga–Zn oxides read 0.45 to 0.75, and no oxide of Hf or Zr could be checked. Other temperatures are nearly unchecked, and the cold values can be much lower still, as Si₃N₄'s was at 100 K.", "cautions": ["Some of these results are doubtful; see the notes after them."], "at_300_k_w_per_m_k": 0.86, "along_x_y_and_z_at_300_k_w_per_m_k": [0.923, 0.822, 0.834], "by_temperature_w_per_m_k": {"100 K": 0.41, "150 K": 0.578, "200 K": 0.704, "250 K": 0.795, "300 K": 0.86, "400 K": 0.939, "500 K": 0.984, "600 K": 1.01}, "notes_on_the_results": {"cautions": ["In this cell, some interpolated modes away from Γ are imaginary, and are left out."]}}, "dielectric_response": {"method": "Perturbation theory in r²SCAN+rVV10 by our DFT code, on a shifted 2×2×2 mesh, with the ions' part from the harmonic modes at Γ. One soft mode can dominate that part in a cell.", "known_error": "These weren't themselves checked against measurements. In 356 oxide cells both constants were a median 2% above those of a method in VASP, whose static constant erred by about 25% against measured oxides. That one was 1.6 to 1.8 times too high for five of nine films with much La or Zr, and only 0.4 to 0.6 of the four highest measured constants, those of Nb₂O₅, SrTa₂O₆, LaLuO₃ and a bismuth borate.", "electronic_dielectric_constant": 4.47, "static_dielectric_constant": 27.1, "mean_born_charges_e": {"Hf": 5.04, "O": -2.52, "Zr": 5.05}}, "notes_on_the_results": {"remarks": ["1 of the 6 melts showed Bragg peaks at first, and ended amorphous only when cooled again, faster."]}, "run_times": ["r²SCAN+rVV10 relaxation, perturbation theory with a field and Allen–Feldman sums in our DFT code (102 atoms): 906 s on 16 vCPUs (AMD EPYC)."]}